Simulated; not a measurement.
{"formula": "Lu2V2O7", "space_group": "Fd-3m", "property": "lattice thermal conductivity", "of": {"temperature_K": 600}, "method": {"name": "the phonons' Boltzmann equation with three-phonon, four-phonon and isotope scattering but none by spins, and wave-like tunnelling between branches, on forces from r²SCAN+U", "program": "The DFT code, phono3py 4.13 and FourPhonon 1.3, with our own scripts for the force constants", "known_error": "In our tests near 300 K, some in PBEsol, crystals that were too anharmonic for this method or had imaginary modes came out at 0.3 to 4 times the measured value."}, "notes": ["The crystal is taken as perfectly ordered, and any mixing of its elements on one kind of site, as in a solid solution, would usually lower the conductivity, and greatly if their masses differ widely.", "The forces are those of the ferromagnetic state that was calculated, at 0 K. Heat that the spins carry is left out, and so is their scattering of phonons. That scattering would lower the lattice's part, above all where the spins are disordered. In our test at 300 K, MnF₂, MnO and MnTe, and NiO and Fe₂O₃ with a U, came out at 0.7 to 1.4 times their measured conductivities, but Cr₂O₃ at 3.4 times.", "Wavevectors q are in the reciprocal axes of the conventional cell.", "The remaining notes are on the crystal's structure and ground state.", "r²SCAN+U can choose the wrong magnetic order, or give one to a crystal that really has none.", "A U can give moments to a compound with one d electron that really has none, as it does the metal SrVO₃, and VO₂, whose ions really pair."], "caution": "Some of these results are doubtful; see the notes after them.", "structure": {"origin_choice": 2, "cell": {"a": 9.904}, "sites": [["Lu", "16c", 0, 0, 0], ["V", "16d", 0.5, 0.5, 0.5], ["O", "8a", 0.125, 0.125, 0.125], ["O", "48f", 0.4178, 0.125, 0.125]], "relaxed_in": "r²SCAN+U (U = 1 eV on V)", "starting_structure": "a calculated one from the Materials Project"}, "values": {"conductivity_W_per_m_K": null}, "ground_state": {"method": "r²SCAN+U", "program": "dft", "energy_above_hull_meV_per_atom": 35, "magnetic_order": "ferromagnetic"}, "notes_on_the_results": {"notes": ["The conductivity isn't settled, since at 600 K the calculated widths of its phonons are on average 29.0% of their frequencies, counting none as over 100%, and we trust this perturbation theory only up to 8%. The fitted force constants give no imaginary phonon.", "The solution itself came to 1.52 W/(m K), as a mean over directions. That and the figures below may be far off, and count as no values. In our tests, crystals that were too anharmonic mostly came out at 0.4 to 0.9 times their measured conductivities, but CuI at 4 times. The force constants were fitted to the forces in 32 randomly displaced supercells, with Born charges found by perturbation theory with PBEsol+U, on the crystal as relaxed in that.", "The heat capacity is 3.50 MJ/(m³ K). In displacements as large as classical thermal motion's, the cubic forces are 20% of the harmonic ones. The strongest bonds set that figure, which says little of a loosely held atom. Over all the modes, most of which carry little heat, the phonons' widths are on average 29.0% of their frequencies. Four-phonon collisions make 28% of the scattering of those that carry the heat.", "Half of the heat is carried by phonons below 173 cm⁻¹, and nine tenths below 564, in a spectrum that reaches 779. Half is carried by free paths of over 0.25 nm, in modes that hold 6.0% of the heat capacity. Half is carried by phonons that are faster than 2.3 km/s, and half by those that live longer than 0.11 ps. These medians follow whichever modes still carry the heat, so more scattering can raise them.", "By frequency, in steps of 100 cm⁻¹ from zero, the shares of the heat are 32, 27, 12, 8, 8, 6 and 4%, with 3% above 700. By branch, counted from the lowest at each wavevector, the first 6 carry 8, 11, 2, 2, 1 and 6%, and the other 60 together 70%.", "These are the 8 modes with the largest shares of the heat on this mesh of 343 wavevectors, each with its number of equivalent wavevectors, its frequency, speed and lifetime, and their joint share: branch 1 at q = (1/7, 1/7, 1/7), ×8, 29 cm⁻¹, 3.0 km/s, 2.8 ps, 6.4%; branch 2 at q = (1/7, 1/7, 1/7), ×8, 29 cm⁻¹, 3.0 km/s, 2.8 ps, 6.4%; branch 6 at q = (1/7, 1/7, 1/7), ×8, 50 cm⁻¹, 4.7 km/s, 0.72 ps, 4.2%; branch 2 at q = (2/7, 2/7, 0), ×12, 41 cm⁻¹, 2.3 km/s, 1.3 ps, 2.1%; branch 19 at q = (3/7, 1/7, 1/7), ×24, 176 cm⁻¹, 5.5 km/s, 0.13 ps, 1.9%; branch 1 at q = (2/7, 0, 0), ×6, 30 cm⁻¹, 2.6 km/s, 1.1 ps, 1.4%; branch 2 at q = (2/7, 0, 0), ×6, 30 cm⁻¹, 2.6 km/s, 1.1 ps, 1.4%; branch 12 at q = (4/7, 4/7, 2/7), ×24, 127 cm⁻¹, 4.7 km/s, 0.12 ps, 1.3%. The modes nearest Γ also stand for the longer waves that the mesh misses, so their shares, and those of the lowest frequencies, depend on the mesh. The four-phonon rates are sampled at random, so the lifetime and share of a mode that is scattered mostly that way can be far off.", "It would be 10% higher without four-phonon scattering, the same with one isotope of each element, and the same by relaxation times. Tunnelling between modes gives 82% of it, or 1.3 W/(m K), which is left out of the shares of the heat above. Tunnelling isn't calculated again for any figure in grains, with one isotope or without four-phonon scattering. In grains of 100 nm, whose walls scatter every phonon, it is 1.52 W/(m K), or 100% as much.", "At 600 K its phonons are strongly damped. Heat then also shifts their frequencies, which is left out, and can change the value by a third or more.", "A separate calculation of its harmonic spectrum, by frozen waves, found no imaginary mode at its own wavevectors."]}, "run_times": {"this_property": ["Drawing of randomly displaced supercells: 2 s on 4 vCPUs (AMD EPYC).", "r²SCAN+U single point, 15 runs (spin-polarised): from 77 s (66 atoms, 12 k-points) to 6.0 min (110 atoms, 6 k-points) on 16 vCPUs, summing to 47 min.", "r²SCAN+U single point, 8 runs (spin-polarised): from 6 s (110 atoms, 6 k-points) to 8 s (66 atoms, 32 k-points) on one H100 GPU, summing to 56 s.", "r²SCAN+U single point, 13 runs (spin-polarised): from 2.4 min (66 atoms, 9 k-points) to 26 min (110 atoms, 6 k-points) on 4 vCPUs, summing to 2.0 h.", "PBEsol+U single point, 5 runs (22 atoms, spin-polarised): from 7 s (3×3×3 k-mesh, light settings) to 15 s (6×6×6 k-mesh) on 4 vCPUs, summing to 60 s.", "PBEsol+U search for the lowest filling of the orbitals, 2 runs (22 atoms, spin-polarised, light settings): 7 s (16 k-points) and 58 s (2×2×2 k-mesh) on 4 vCPUs (Intel Xeon 6975P-C).", "PBEsol+U relaxation (22 atoms, 4×4×4 k-mesh, spin-polarised, 5 steps): 33 s on 4 vCPUs (Intel Xeon Platinum 8488C).", "PBEsol+U single point with band energies, 2 runs (22 atoms, 6×6×6 k-mesh, spin-polarised): 20 s (bands at 30 k-points) and 37 s (bands at 12 k-points) on 4 vCPUs (Intel Xeon).", "PBEsol+U DFPT permittivity and Born charges with their ground state (22 atoms, 5×5×5 k-mesh, 6×6×6 k-mesh for the field's response in a reduced basis, spin-polarised): 3.1 min on 16 vCPUs (Intel Xeon).", "phono3py and FourPhonon, phonon Boltzmann transport with three-phonon scattering and randomly sampled four-phonon processes, after a fit of force constants to given forces (22 atoms, 343 three-phonon q-points): 82 s on 16 vCPUs (AMD EPYC).", "Together these used 22 vCPU-hours and 56 s of an H100."]}}